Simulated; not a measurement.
{"fragment": "Ir(MeCp)(cod)", "formula": "IrC14H19", "abbreviations": {"MeCp": "methylcyclopentadienyl, C6H7", "cod": "1,5-cyclooctadiene, C8H12"}, "face": "Ir(100)", "about": "Part of a network of reactions for the thermal atomic layer deposition of Ir on itself. The slab was cut from the crystal at rev-vdW-DF2's lattice (a = 3.859 Å), and is 7.7 Å thick, with its lowest 60% of atoms held. In rev-vdW-DF2 its surface energy is 22% above that of the lowest face that was tried, (111). In rev-vdW-DF2's tests of this slab with Cl, CO and an adatom, a finer k-mesh than the energies' moved an energy of adsorption by up to 0.009 eV (0.5%), a wider cell (where the site was the same) by 0.02 eV (0.9%), and more held layers by 0.06 eV (3.3%), where the percentages are of those energies' mean size. This face is as it was cut. A real clean Ir(100) takes on a denser, nearly hexagonal top layer, which many adsorbates undo, and which wasn't calculated.", "method": "Plane-wave PAW DFT. rev-vdW-DF2 made the structures and vibrations, from starts that learned potentials proposed, and r²SCAN+rVV10, optB88-vdW and RPBE are single points on those structures. optB88-vdW is close kin to rev-vdW-DF2, so their agreement shows little, and RPBE has no dispersion, so it binds large fragments too weakly. A star marks what is adsorbed. Each fragment is alone in its cell on a clean face, where a film that grows is crowded and rough. Energies are electronic, with no zero-point energy unless they say so. The slab is Ir125, with its lowest 75 atoms held, in a cell of 1.86 nm² by 27.5 Å, with a dipole correction. Its k-mesh is 2×2 shifted for structures and 3×3 shifted for energies, which are extrapolated from a Gaussian smearing of 0.2 eV. Each energy had a search for lower electronic states. rev-vdW-DF2's also tested for a magnet, and the other methods have spin only where it found one. Free molecules and solids were relaxed in rev-vdW-DF2 too, in cells and meshes of their own, and each method has one cutoff for them and the slab. Atoms count as bonded within 1.22 times the sum of their covalent radii plus 0.1 Å, and hollows of different stacking aren't told apart. Wavenumbers are with the slab held still, so by the reduced mass the stretch of a bond to one of its atoms is too low, by up to about half where that atom is much the lighter.", "search": "The learned potential PET-MAD relaxed 112 starts, which were made by bringing the free molecule down onto the face, so a form that lies behind a barrier isn't among them. It then tried 96 changes to the lowest. Another learned potential relaxed 144 more starts. DFT relaxed 4 of the proposed structures. Its metal stayed off the slab. ", "known_errors": ["Against 9 binding energies of H, O and small molecules on Ru, Rh and Ir, derived from measurements, the mean absolute error was 0.33 eV (29% of the mean size) in rev-vdW-DF2, 0.49 (43%) in r²SCAN+rVV10, 0.33 (29%) in optB88-vdW and 0.29 (25%) in RPBE. In rev-vdW-DF2, all of them were too strong. RPBE's error is mostly that of NH₃ and two alkanes, which it binds too weakly or not at all. In rev-vdW-DF2, 7 differences between them of over 0.2 eV (0.61 on average) were 25% off, and 100% had the right sign. So rev-vdW-DF2 missed our pass mark (0.2 eV and 25%, with differences under 50% off and 85% right in sign). Trends between faces are barely tested. No measured case had a halogen, a precursor or a large ligand, or was on Mo or a compound.", "In all 26 whole reactions that were checked against tabulated enthalpies (of metal halides, carbonyls and RuO₄), all four methods put the way from the gaseous precursor to the film too far uphill, by a mean 1.6 to 1.9 eV a molecule (47% to 57% of the mean size). Their spread doesn't show this error, and how it's shared among the steps is unknown.", "A random 75 early fragments were searched again, about three times as hard and from another seed. In rev-vdW-DF2 that found a state over 0.1 eV lower (3% of a mean formation energy) in 6 of them, by at most 0.8 eV. The larger ones among them had had about 50 to 65 starts on PET-MAD, where later ones have 112."], "first_starts_that_became_something_else_on_PET-MAD": {"Ir(cyclo[C(CH3)CCHCHCH])(cod)* + H*": 1}, "adsorption_energy_eV": {"reaction": "Ir(MeCp)(cod)(g) → Ir(MeCp)(cod)*", "rev-vdW-DF2": -1.7, "r²SCAN+rVV10": -2.11, "optB88-vdW": -1.71, "RPBE": 0.1, "range": "2.21 eV, 157% of their mean size (0.41 eV without RPBE)", "signs": "differ, but only by RPBE's"}, "formation_energy_eV": {"reaction": "Ir(solid) + 14 CH4(g) → Ir(MeCp)(cod)* + 18.5 H2(g)", "rev-vdW-DF2": 13.09, "r²SCAN+rVV10": 14.48, "optB88-vdW": 13.07, "RPBE": 16.95, "range": "3.88 eV, 27% of their mean size (1.41 eV without RPBE)", "signs": "agree"}, "desorption": {"about": "Whole, by detailed balance with an ideal gas, assuming that every collision sticks with no barrier, on 15 sites a nm². It may react sooner. The adsorbate's atoms vibrate harmonically on a rigid slab, with imaginary modes and those under 50 cm⁻¹ raised to that, which understates the entropy of what is loosely bound.", "°C": [200, 300, 400], "rev-vdW-DF2_zero_point_change_on_adsorbing_eV": -0.07, "free_energy_of_adsorption_at_10_Pa_eV": {"rev-vdW-DF2": [-0.33, -0.04, 0.24], "r²SCAN+rVV10": [-0.74, -0.45, -0.17], "optB88-vdW": [-0.34, -0.06, 0.23]}, "log10_rate_constant_per_s": {"rev-vdW-DF2": [0.1, 3.2, 5.3], "r²SCAN+rVV10": [-4.2, -0.4, 2.3], "optB88-vdW": [0.0, 3.1, 5.2], "range": [4.3, 3.6, 3.0]}, "unbound_at_this_structure_or_too_weakly_bound_for_a_rate_in": ["RPBE"]}, "in_rev-vdW-DF2": {"bonded": "C to 1 Ir (×3)", "bonds_to_the_slab_Å": {"C7–Ir(s)": [2.24], "C9–Ir(s)": [2.16], "C11–Ir(s)": [2.2]}, "own_bonds_Å": {"Ir1–C6": 2.29, "C2–C6": 1.49, "C6–C7": 1.48, "Ir1–C9": 2.39, "C7–C9": 1.52, "Ir1–C11": 2.46, "C9–C11": 1.52, "Ir1–C13": 2.21, "C6–C13": 1.43, "C11–C13": 1.49, "Ir1–C15": 2.15, "Ir1–C17": 2.14, "C15–C17": 1.43, "C17–C19": 1.52, "C19–C22": 1.54, "Ir1–C25": 2.09, "C22–C25": 1.53, "Ir1–C27": 2.1, "C25–C27": 1.44, "C27–C29": 1.51, "C15–C32": 1.52, "C29–C32": 1.54}, "bader_charge_e": 0.24, "bader_charges_e": {"Ir1": 0.53, "C2": 0.03, "C6": -0.07, "C7": -0.14, "C9": -0.21, "C11": -0.13, "C13": -0.14, "C15": -0.08, "C17": -0.09, "C19": 0.06, "C22": 0.05, "C25": -0.07, "C27": -0.06, "C29": 0.06, "C32": 0.05}, "work_function_eV": {"clean": 5.81, "with_it": 4.2}, "d_band_centre_of_the_bonded_atoms_when_clean_eV": -2.03, "largest_move_of_a_slab_atom_Å": 0.07, "wavenumbers_cm-1": "24 27 47 56 62 80 92 136 144 161 165 176 206 253 255 303 313 320 370 391 401 414 473 486 503 523 572 581 591 678 688 703 742 774 797 809 818 825 847 865 866 874 883 901 906 917 959 963 965 986 989 991 992 998 1059 1071 1118 1141 1155 1167 1182 1194 1210 1213 1219 1234 1276 1280 1284 1313 1315 1344 1347 1347 1387 1401 1406 1421 1423 1431 1438 1443 1468 2817 2910 2910 2920 2953 2960 2965 2969 2969 2971 2988 2994 3002 3003 3007 3015 3020 3028 3101", "poses_and_their_eV_above_it_on_the_structures_mesh": [["C to 1 Ir (×3)", 0.0], ["C to 1 Ir (×5)", 0.01], ["C to 1 Ir (×4)", 0.01]], "structure_Å": "Ir1 0.00 0.00 4.31; C2 3.02 -0.57 3.18; H3 3.36 0.30 3.77; H4 3.70 -0.65 2.31; H5 3.14 -1.48 3.78; C6 1.61 -0.39 2.73; C7 1.04 0.85 2.18; H8 1.39 1.82 2.58; C9 -0.45 0.61 2.05; H10 -1.18 1.30 2.51; C11 -0.67 -0.89 2.12; H12 -1.62 -1.25 2.53; C13 0.60 -1.41 2.71; H14 0.78 -2.46 2.93; C15 0.06 1.62 5.72; H16 0.47 2.49 5.19; C17 -1.29 1.28 5.43; H18 -1.84 1.95 4.76; C19 -2.18 0.47 6.36; H20 -2.53 1.09 7.21; H21 -3.08 0.19 5.79; C22 -1.48 -0.81 6.87; H23 -0.99 -0.63 7.83; H24 -2.24 -1.59 7.05; C25 -0.46 -1.33 5.86; H26 -0.70 -2.31 5.43; C27 0.94 -0.99 5.90; H28 1.64 -1.75 5.53; C29 1.56 -0.03 6.90; H30 1.67 -0.53 7.89; H31 2.58 0.19 6.56; C32 0.76 1.28 7.03; H33 1.43 2.10 7.31; H34 0.01 1.21 7.83; Ir(s) 1.73 1.10 0.07; Ir(s) -0.98 1.11 0.02; Ir(s) -0.97 -1.61 0.06"}, "run_times": ["a search for a fragment's poses with the learned potential PET-MAD (159 atoms): 2,670 s on 16 vCPUs (Intel Xeon).", "relaxations with a learned potential, and not DFT (159 atoms): 45 s on one shared H100.", "rev-vdW-DF2 relaxation of a slab, 5 runs (125 to 159 atoms): 186 to 2,654 s each on 16 vCPUs (AMD EPYC, Intel Xeon).", "a run of the DFT code that needed more memory, 3 runs (125 to 159 atoms): 286 to 365 s each on 16 vCPUs (AMD EPYC, Intel Xeon).", "rev-vdW-DF2 single point on a slab, with a search for lower electronic states, 3 runs (125 to 159 atoms): 546 to 1,316 s each on 32 vCPUs (AMD EPYC, Intel Xeon).", "r²SCAN+rVV10 single point on a slab, with a search for lower electronic states, 2 runs (125 to 159 atoms): 524 to 924 s each on 16 vCPUs (AMD EPYC, Intel Xeon).", "optB88-vdW single point on a slab, with a search for lower electronic states, 2 runs (125 to 159 atoms): 178 to 182 s each on 16 vCPUs (AMD EPYC).", "RPBE single point on a slab, with a search for lower electronic states, 2 runs (125 to 159 atoms): 165 to 175 s each on 16 vCPUs (AMD EPYC).", "rev-vdW-DF2 single point on a slab, with a search for lower electronic states (125 atoms): 92 s on 16 vCPUs (AMD EPYC).", "rev-vdW-DF2 force constants of an adsorbate by finite differences in the DFT code, 6 runs (159 atoms): 1,600 to 4,345 s each on 16 vCPUs (AMD EPYC, Intel Xeon)."]}